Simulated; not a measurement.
{"formula": "AgAu12Zn3", "space_group": "P4/mmm", "property": "electric field gradients and quadrupole couplings", "method": {"name": "r²SCAN", "program": "dft", "known_error": "These runs use's own PAW data, which differ from the ground state's."}, "notes": ["The gradients are for atoms at rest. Vzz is the tensor's principal value of largest size. A coupling is the size of eQVzz/h, for the isotope's tabulated quadrupole moment Q (Stone, IAEA, INDC(NDS)-0833, 2021). A site's number counts its element's sites in the structure's order.", "Spin–orbit coupling is left out, which can move the gradients at and beside Au. In our tests it moved some heavy elements' by next to nothing, and Bi's in Bi₂Se₃ by over half."], "caution": "Some of these results are doubtful; see the notes after them.", "values": {"sites": {"Ag": {"Vzz_1e21_V_per_m2": null}, "Au1": {"Vzz_1e21_V_per_m2": -3.32, "asymmetry": 0.0, "Vzz_axis": "along c", "isotope": "197Au", "quadrupole_coupling_size_MHz": 43.9, "highest_NQR_line_MHz": 21.9}, "Au2": {"Vzz_1e21_V_per_m2": -8.94, "asymmetry": 0.0, "Vzz_axis": "along c", "isotope": "197Au", "quadrupole_coupling_size_MHz": 118, "highest_NQR_line_MHz": 59.1}, "Au3": {"Vzz_1e21_V_per_m2": -9.63, "asymmetry": 0.0, "Vzz_axis": "along c", "isotope": "197Au", "quadrupole_coupling_size_MHz": 127, "highest_NQR_line_MHz": 63.7}, "Au4": {"Vzz_1e21_V_per_m2": -6.89, "asymmetry": 0.08, "Vzz_axis": "at right angles to c", "isotope": "197Au", "quadrupole_coupling_size_MHz": 91.1, "highest_NQR_line_MHz": 45.6}, "Au5": {"Vzz_1e21_V_per_m2": -9.66, "asymmetry": 0.1, "Vzz_axis": "at right angles to c", "isotope": "197Au", "quadrupole_coupling_size_MHz": 128, "highest_NQR_line_MHz": 64.0}, "Zn1": {"Vzz_1e21_V_per_m2": null}, "Zn2": {"Vzz_1e21_V_per_m2": -0.25, "asymmetry": 0.0, "isotope": "67Zn", "quadrupole_coupling_size_MHz": 0.741, "highest_NQR_line_MHz": 0.222}}}, "structure": {"cell": {"a": 4.079, "c": 16.202}, "sites": [["Ag", "1a", 0, 0, 0], ["Au", "1c", 0.5, 0.5, 0], ["Au", "1d", 0.5, 0.5, 0.5], ["Au", "2h", 0.5, 0.5, 0.2535], ["Au", "4i", 0, 0.5, 0.1298], ["Au", "4i", 0, 0.5, 0.3765], ["Zn", "1b", 0, 0, 0.5], ["Zn", "2g", 0, 0, 0.2502]], "relaxed_in": "r²SCAN", "starting_structure": "a calculated one from the Alexandria database"}, "ground_state": {"method": "r²SCAN", "program": "dft", "energy_above_hull_meV_per_atom": 19, "magnetic_order": "none"}, "notes_on_the_results": {"notes": ["In 10²¹ V/m², Vzz comes out as +0.39 (asymmetry 0.00) at Ag and +0.05 (asymmetry 0.00) at Zn1. That isn't given as a value, since it changes much with the k-points.", "At Au1, a coarser mesh of k-points changes the gradient by 17%.", "At Au4, a coarser mesh of k-points changes the gradient by 10%.", "By Löwdin's projections in the DFT code, Au2's d orbitals hold 9.77 electrons, and dxy + dx²−y² − (dxz + dyz)/2 − dz² is +0.01, with z along the axis of Vzz; Au3's d orbitals hold 9.77 electrons, and dxy + dx²−y² − (dxz + dyz)/2 − dz² is +0.01, with z along the axis of Vzz; Au5's d orbitals hold 9.78 electrons, and dxy + dx²−y² − (dxz + dyz)/2 − dz² is +0.01, with z along the axis of Vzz. These counts move charge from anions to cations, so they compare only between sites with like neighbours, and to about 0.03 electron. A positive imbalance makes Vzz more positive, but uneven p orbitals, which aren't counted, often outweigh it.", "The gradient at Au1, Au2, Au3, Au4 and Au5 is less sure than the known error says. Those of linear gold(I) were 11 to 38% too small, and those of square-planar gold(III) up to 1.9 mm/s off, most of all where the measured one is near zero.", "At Zn2, a coarser mesh of k-points may change the gradient by up to a quarter, or by 0.04 × 10²¹ V/m² where it is small."]}, "run_times": {"this_property": ["r²SCAN single point with electric field gradients (16 atoms, 676 k-points): 52 s on 4 vCPUs (Intel Xeon).", "r²SCAN single point with electric field gradients on a coarser k-mesh as a check (16 atoms, 324 k-points): 40 s on 4 vCPUs (Intel Xeon).", "r²SCAN single point (16 atoms, 768 k-points): 57 s on 16 vCPUs (Intel Xeon).", "Together these used 21 vCPU-minutes."]}}